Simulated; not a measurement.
{"formula": "CdS", "space_group": "R3m", "property": "phonon spectrum", "method": {"name": "harmonic phonons by finite displacements in r²SCAN+rVV10", "program": "The DFT code for the forces and phonopy 4.13 for the dynamical matrices, with our own scripts for the force constants, their interpolation and the sums", "known_error": "In our tests of r²SCAN on insulators without moments, the highest optical frequency at Γ, without any longitudinal shift, was typically 1.3% from the measured one (91 crystals) and the entropy at 298 K 1.2% (62), with nine in ten within about 6 and 4%, but one soft polar mode was 30% too low. Those tests had phonopy's usual interpolation, and not this one, which hasn't been tested against measurement. It's least sure for the softest sound waves, which it can make too stiff or too soft, and so for the displacements, above all in layers, chains or molecules."}, "notes": ["The force constants are from frozen waves at 4 distinct wavevectors, on a superlattice that is at least 8 Å across.", "The LO–TO splitting is from Born charges and ε∞ found by perturbation theory with r²SCAN.", "On a superlattice under 10 Å across the displacements may be off by 5% or more, since it has few of the long waves on which they rest.", "The sums over the modes are given whether or not the crystal survives to each temperature, and leave out anharmonicity and thermal expansion.", "An instability between the calculated wavevectors could be missed, as could a weak one to a uniform strain.", "The Debye temperature is that of a Debye spectrum with the same mean frequency, and can lie far from the usual one, which rests on the sound waves.", "Wavevectors q are in the reciprocal axes of the conventional cell.", "The remaining notes are on the crystal's structure and ground state.", "The gap in r²SCAN+rVV10 is typically 20 to 30% too narrow, by our tests."], "values": {"has_imaginary_modes": false, "highest_frequency_cm-1": 301, "optical_frequencies_at_gamma_cm-1": [28, 28, 29, 29, 38, 38, 39, 39, 82, 83, 129, 129, 231, 237, 237, 242, 242, 242, 242, 250, 250, 251, 251, 297, 298, 300, 300], "frequencies_at_zone_boundary_cm-1": {"q = (0, 0, 3/2)": [16, 16, 16, 16, 35, 35, 36, 36, 40, 40, 44, 44, 112, 112, 135, 238, 238, 239, 239, 246, 246, 247, 247, 252, 252, 296, 297, 298, 299, 301], "q = (1/2, 0, 1/2)": [38, 44, 46, 47, 51, 51, 52, 53, 63, 67, 129, 136, 140, 141, 144, 255, 258, 262, 263, 264, 267, 273, 274, 276, 278, 291, 292, 297, 298, 301], "q = (0, 1/2, 1)": [41, 41, 44, 50, 50, 52, 52, 52, 63, 67, 130, 134, 141, 142, 144, 257, 257, 258, 261, 269, 269, 271, 273, 275, 279, 291, 294, 295, 299, 300]}, "dispersion_cm-1": {"(ζ, 0, 0)": {"ζ = 0": [0, 0, 0, 28, 28, 29, 29, 39, 39, 39, 39, 82, 83, 129, 129, 231, 237, 241, 241, 243, 243, 250, 250, 251, 251, 297, 298, 299, 300, 300], "ζ = 3/4*": [32, 34, 36, 37, 44, 47, 49, 59, 67, 79, 95, 102, 117, 125, 132, 245, 247, 250, 251, 255, 260, 262, 263, 266, 270, 292, 292, 293, 296, 298], "ζ = 3/2": [41, 41, 44, 50, 50, 52, 52, 52, 63, 67, 130, 134, 141, 142, 144, 257, 257, 258, 261, 269, 269, 271, 273, 275, 279, 291, 294, 295, 299, 300]}, "(ζ, ζ, 0)": {"ζ = 0": [0, 0, 0, 28, 28, 29, 29, 39, 39, 39, 39, 82, 83, 129, 129, 231, 237, 241, 241, 243, 243, 250, 250, 251, 251, 297, 298, 299, 300, 300], "ζ = 1/3*": [37, 42, 48, 53, 58, 80, 84, 87, 90, 90, 126, 128, 130, 132, 133, 266, 267, 267, 268, 269, 273, 278, 280, 280, 281, 282, 282, 287, 292, 295], "ζ = 1/2": [41, 41, 44, 50, 50, 52, 52, 52, 63, 67, 130, 134, 141, 142, 144, 257, 257, 258, 261, 269, 269, 271, 273, 275, 279, 291, 294, 295, 299, 300]}, "(0, 0, ζ)": {"ζ = 0": [0, 0, 0, 28, 28, 29, 29, 39, 39, 39, 39, 82, 83, 129, 129, 237, 237, 242, 242, 243, 243, 250, 250, 251, 251, 297, 298, 298, 300, 300], "ζ = 3/4*": [8, 8, 22, 23, 23, 33, 33, 38, 38, 39, 39, 64, 98, 122, 134, 237, 237, 240, 240, 244, 244, 249, 249, 252, 252, 297, 297, 298, 299, 301], "ζ = 3/2": [16, 16, 16, 16, 35, 35, 36, 36, 40, 40, 44, 44, 112, 112, 135, 238, 238, 239, 239, 246, 246, 247, 247, 252, 252, 296, 297, 298, 299, 301]}}, "density_of_states": {"bin_width_cm-1": 20, "percent_of_modes": [0, 6, 17, 9, 2, 3, 11, 1, 0, 0, 0, 1, 12, 20, 17, 0]}, "mean_frequency_cm-1": 175, "mean_frequency_by_element_cm-1": {"Cd": 100, "S": 249}, "debye_temperature_of_the_mean_frequency_K": 335, "widest_gap_cm-1": 87, "branch_groups": [{"branches": 15, "range_cm-1": [0, 144], "kinetic_energy_percent": {"Cd": 88, "S": 12}}, {"branches": 15, "range_cm-1": [231, 301], "kinetic_energy_percent": {"S": 88, "Cd": 12}}], "zero_point_energy_meV_per_atom": 32.5, "vibrational_free_energy_meV_per_atom": {"50 K": 31, "100 K": 26, "200 K": 3, "298 K": -29, "600 K": -172, "1000 K": -421}, "vibrational_entropy_J_per_K_mol_atoms": {"50 K": 6.6, "100 K": 14.7, "200 K": 27.5, "298 K": 36.4, "600 K": 53.1, "1000 K": 65.7}, "isochoric_heat_capacity_J_per_K_mol_atoms": {"50 K": 8.8, "100 K": 15.1, "200 K": 21.2, "298 K": 23.1, "600 K": 24.5, "1000 K": 24.8}, "isochoric_specific_heat_at_298_K_J_per_g_K": 0.32, "mean_on_site_force_constant_N_per_m": {"Cd": 99, "S": 127}, "rms_displacement_along_one_axis_at_298_K_Å": {"Cd": 0.139, "S": 0.125}, "rms_displacement_along_one_axis_at_0_K_Å": {"Cd": 0.047, "S": 0.054}, "rms_displacement_by_axis_at_298_K_Å": {"Cd": {"c": 0.144, "perpendicular to c": 0.136}, "S": {"c": 0.128, "perpendicular to c": 0.123}}}, "measured": ["Measured on CdS (P63mc): Debye temperature 215 K (from elastic constants, low-temperature limit, T = 0).", "Measured on CdS (wurtzite, P63mc): Debye temperature 219 K (0 K).", "Measured on CdS (P63mc): Debye temperature 219 K.", "Measured on CdS (wurtzite, P63mc): heat capacity 48.6 J/(mol K) (single crystal, 298 K).", "Measured on CdS (wurtzite, P63mc): heat capacity 47.4 J/(mol K), or 23.7 J/(K·mol of atoms) (298 K).", "Measured on CdS (F-43m): highest zone-centre phonon 246 cm⁻¹ (film, 4.1 nm, 100 K, in situ resonant Raman).", "Measured on CdS (wurtzite, P63mc): standard entropy 71 J/(mol K) (298 K).", "Measured on CdS (P63mc): standard entropy 17 cal/(mol K), or 35.6 J/(K·mol of atoms) (298.16 K)."], "structure": {"cell": {"a": 4.142, "c": 50.553}, "sites": [["Cd", "3a", 0, 0, 0], ["Cd", "3a", 0, 0, 0.1333], ["Cd", "3a", 0, 0, 0.2666], ["Cd", "3a", 0, 0, 0.4], ["Cd", "3a", 0, 0, 0.5333], ["S", "3a", 0, 0, 0.0502], ["S", "3a", 0, 0, 0.1835], ["S", "3a", 0, 0, 0.3168], ["S", "3a", 0, 0, 0.4502], ["S", "3a", 0, 0, 0.5835]], "relaxed_in": "r²SCAN+rVV10", "starting_structure": "a calculated one from the Alexandria database"}, "ground_state": {"method": "r²SCAN+rVV10", "program": "dft", "energy_above_hull_meV_per_atom": 0, "magnetic_order": "none"}, "notes_on_the_results": {"notes": ["For the interpolation, each force constant, apart from the dipoles' part, which is summed by Ewald's method, is shared among its pair's periodic images, with weights that fall as the seventh power of their distance, and the shares are then adjusted to meet Born and Huang's conditions of rotational invariance and zero stress. That leaves the modes at the superlattice's own wavevectors as they were calculated.", "The optical frequencies at Γ are without the shift of the longitudinal modes, which takes none above the highest.", "The zone's boundary is listed only where a wave doubles the cell. The softest mode there has 79% of its kinetic energy on Cd and 21% on S, and moves the atoms mostly perpendicular to c.", "The dispersion's lines are in the reciprocal axes of the conventional cell, and run from Γ up to the wave that doubles the primitive cell. A point with * is interpolated, which is least sure for the lowest branches, and can make a real mode imaginary, or an imaginary one real. At ζ = 0 the longitudinal modes have their shift for that direction. On a superlattice under 10 Å across, a low mode with * can be off by half or more, as one was in our test of HfVGe."]}, "run_times": {"this_property": ["r²SCAN+rVV10 single point (10 atoms, 128 k-points): 16 s on 4 vCPUs (AMD EPYC).", "r²SCAN+rVV10 single point, 70 runs: from 6 s (10 atoms, 128 k-points) to 27 s (20 atoms, 64 k-points) on 16 vCPUs (AMD EPYC), summing to 20 min.", "r²SCAN DFPT permittivity and Born charges with their ground state (10 atoms, 100 k-points, further k-points of its own for the field's response): 31 s on 16 vCPUs (AMD EPYC).", "phonopy, phonon spectrum and thermal properties from given force constants (10 atoms): 3 s on 4 vCPUs (AMD EPYC).", "phonopy, phonon spectrum and thermal properties from given force constants (10 atoms): 9 s on 1 vCPU (Intel Xeon).", "phonopy, phonon density of states from given force constants (10 atoms): 3 s on 1 vCPU (Intel Xeon).", "phonopy, phonon dispersion from given force constants (10 atoms): 1 s on 1 vCPU (Intel Xeon).", "Together these used 5.5 vCPU-hours."]}}